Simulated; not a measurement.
{"subject": "Diffusion of one Bi adatom on Al(100)", "series": ["Adatoms on Al(100), in which the adatom changes", "Bi adatoms on metals' fcc (100) faces, in which the substrate's metal changes"], "substrate": "The cell has Al₈₀ and one adatom, in 11.28 × 11.28 Å at 90°, and is 23.5 Å high. It was cut from the fcc crystal (a = 3.990 Å in r²SCAN+rVV10), with close-packed rows along x, and its lowest 32 atoms are held. The clean slab was relaxed in each semilocal method, also from one random shake, which found nothing lower by over 0.02 eV. No other reconstruction was tried, whatever the real face does.", "method": {"r²SCAN+rVV10": "Plane-wave PAW in the DFT code, with a cutoff of 450 eV (the middle of a smooth one), 3 × 3 k-points centred on Γ, Gaussian smearing of 0.15 eV extrapolated to zero, and a dipole correction. Sites and saddles were run without spin, unless a test of each found a lower magnetic state. Each site and saddle is converged to 0.03 eV/Å on DFT's own forces, and each saddle's DFT curvature along its path is negative or nearly zero, unless a doubt says otherwise. Forces had an SCF tolerance of 1e-6 eV an atom, which is looser than the default. Each energy had the default, and the program's search for lower electronic states.", "PBEsol": "Converged in the same way at its own lattice constant (+0.6%), with a cutoff of 420 eV. Its points began at r²SCAN+rVV10's, and it had no search of its own for other sites or paths.", "RPBE": "Converged in the same way at its own lattice constant (+1.9%), with a cutoff of 420 eV. Its points began at r²SCAN+rVV10's, and it had no search of its own for other sites or paths.", "search": "The learned potential PET-MAD-S v1.6.0, corrected to this case's 6 r²SCAN+rVV10 points, proposed the structures. From 4 unlike places it found 1 site and traced 1 path between sites. Exchange with the surface's atoms isn't covered. Every energy here is DFT's, but which sites a saddle joins, and the stability of each point in other directions, rest on that corrected potential.", "left_out": "The energies have no zero-point or thermal part, and no spin–orbit coupling. The cell is neutral, and the surface has no defects but those named."}, "known_errors": ["Against 87 measured barriers on flat faces, mostly of metals, r²SCAN+rVV10's median error is 26% (0.08 eV), more often too high than too low, which misses our mark of 20%. Between cases that share an adatom or a substrate and differ by over 0.1 eV, it has the right order in 169 of 186 pairs, with a mean error of 47% of the mean difference. The measurements have errors too, and those of different laboratories sometimes differ severalfold. On the 67 that all three have, the median errors are 25% in r²SCAN+rVV10, 26% in PBEsol and 19% in RPBE.", "Against 26 measured adsorption energies of metal atoms, nearly all on metals, r²SCAN+rVV10's median error is 26% (0.53 eV; always guessing the measured median gives 15%), and it binds too strongly in 21. That misses our mark of 10%.", "A harder search from other starts, begun on another potential, was made for 24 random cases of this sort. It changed none of 31 barriers by over 0.03 eV, and 2 more had a value in only one of the searches. Rearranged structures are only met by chance, and it met one over 0.1 eV below the usual search's lowest in 1 of those cases. In one its lowest site was 1.6 eV (20%) higher.", "In 15 random cases on flat metals, two more layers with a finer k-mesh and more vacuum changed barriers by a mean of 0.01 eV (2% of their mean size) and at most 0.03 eV, and adsorption energies by a mean of 0.04 eV (1% or less of their mean size) and at most 0.14 eV. In 1 case the larger cell gave no barrier. In one more the two cells' lowest sites were unlike structures, 2.8 eV apart.", "In 11 random cases on flat metals, a wider cell changed barriers by a mean of 0.01 eV (3% of their mean size) and at most 0.07 eV, and adsorption energies by a mean of 0.04 eV (1% of their mean size) and at most 0.11 eV. In one more the two cells' lowest sites were unlike structures, 1.1 eV apart."], "meanings": "An adsorption energy is from the clean slab and the free atom, and is negative where the atom binds. A barrier for hopping is the highest saddle on the lowest route that was found from the adatom's lowest site to a copy of it, less that site's energy. A structure counts as rearranged, and not as a site, if an atom of the slab has left its place, or if the adatom lies over 2 Å below where it would touch the slab from above (by covalent radii).", "energies_eV": {"barrier for hopping, in the easiest direction": {"r²SCAN+rVV10": 0.671, "PBEsol": 0.606, "RPBE": 0.568}, "adsorption energy": {"r²SCAN+rVV10": -3.311, "PBEsol": -3.668, "RPBE": -2.931}}, "agreement_between_methods": ["The barrier for hopping spans 0.103 eV among these 3 methods, or 17% of their mean size.", "The adsorption energy spans 0.737 eV among these 3 methods, or 22% of their mean size.", "They agree on the sign of each energy that more than one of them gives."], "rates_per_second": {"about": "At 25, 100, 250 and 400 °C, for crossing one copy of that saddle from the site that its barrier counts from, by transition-state theory with no tunnelling or recrossing. Every method takes r²SCAN+rVV10's prefactors, which treat the adatom alone, on a held slab, as a quantum harmonic oscillator. The prefactors haven't been checked against measurements, and an error of 0.1 eV in a barrier changes a rate 49-fold at 25 °C and 5.6-fold at 400 °C.", "hopping, in the easiest direction": {"prefactor": "1.4e12, 1.4e12, 1.4e12, 1.4e12 (from vibrations of 1.7, 1.7 and 3.1 THz at the site, and 1.9 and 3.3 THz across the saddle)", "r²SCAN+rVV10": "6.2e0, 1.2e3, 4.7e5, 1.3e7", "PBEsol": "7.8e1, 9.0e3, 2.0e6, 4.0e7", "RPBE": "3.4e2, 2.9e4, 4.6e6, 7.7e7", "fastest_over_slowest": "55, 25, 9.8, 5.9"}}, "routes_in_r²SCAN+rVV10": {"barrier for hopping, in the easiest direction": "Routes of this height span the whole plane. On the corrected potential one of them has 1 move, of 2.8 Å, and advances by (0.0, -2.8) Å."}, "sites_and_saddles_in_r²SCAN+rVV10": {"lowest site": {"place": "a fourfold hollow", "nearest_neighbours_A": "4 Al at 2.87", "height_over_the_clean_slab's_outermost_atom_A": 1.95, "most_displaced_atom_of_the_slab": "Al, by 0.09 Å", "adatom's_Hirshfeld_moment_muB": 0.0, "change_in_the_work_function_eV": -0.12, "atoms_around_the_adatom_A": "Bi 0.00 0.00 0.00; Al -1.47 1.47 -1.97; Al -1.47 -1.47 -1.97; Al 1.47 1.47 -1.97; Al 1.47 -1.47 -1.97; Al 0.00 0.00 -3.99"}, "saddle of the hop": {"energy_over_the_lowest_site_eV": 0.671, "place": "a bridge", "nearest_neighbours_A": "2 Al at 2.68", "height_over_the_clean_slab's_outermost_atom_A": 2.07, "most_displaced_atom_of_the_slab": "Al, by 0.18 Å", "adatom's_Hirshfeld_moment_muB": 0.0, "change_in_the_work_function_eV": -0.07, "adatom's_rough_share_of_the_motion_along_the_path": 0.92, "atoms_around_the_adatom_A": "Bi 0.00 0.00 0.00; Al -1.53 0.00 -2.20; Al 1.54 0.00 -2.20; Al -1.40 -2.84 -2.04; Al -1.40 2.85 -2.04; Al 1.41 -2.85 -2.04; Al 1.41 2.85 -2.04"}}, "clean_surface": {"work_function_eV": {"r²SCAN+rVV10": 4.42, "PBEsol": 4.35, "RPBE": 4.24}}, "free_atom": {"moment_muB": {"r²SCAN+rVV10": 3.0, "PBEsol": 3.0, "RPBE": 3.0}}, "run_times": ["r²SCAN+rVV10 relaxation of a bulk metal in the DFT code (1 atoms): 7 s on 8 vCPUs (AMD EPYC).", "r²SCAN+rVV10 relaxation of a clean slab (80 atoms): 103 s on 16 vCPUs (AMD EPYC).", "search for sites and paths on the learned potential PET-MAD-S v1.6.0 (81 atoms): 111 s on 8 vCPUs (AMD EPYC).", "r²SCAN+rVV10 single points that steer the search in the DFT code (81 atoms): 11 s on one H100.", "search for sites and paths on the learned potential PET-MAD-S v1.6.0, corrected to the DFT points so far, 2 runs (81 atoms): 157 to 219 s each on 8 vCPUs (AMD EPYC).", "r²SCAN+rVV10 points that settle a minimum, and its search for lower states, in the DFT code (81 atoms): 36 s on one H100.", "r²SCAN+rVV10 points that settle a saddle, and its search for lower states, in the DFT code (81 atoms): 34 s on one H100.", "r²SCAN+rVV10 single point of a clean slab, with the search for lower states, in the DFT code (80 atoms): 111 s on 16 vCPUs (AMD EPYC).", "r²SCAN+rVV10 states of a free atom in the DFT code (1 atoms): 44 s on 8 vCPUs (AMD EPYC).", "r²SCAN+rVV10 single points for the adatom's vibrations in the DFT code, 2 runs (81 atoms): 18 to 19 s each on one H100.", "PBEsol relaxation of a bulk metal in the DFT code (1 atoms): 5 s on 8 vCPUs (AMD EPYC).", "PBEsol relaxation of a clean slab, 2 runs (80 atoms): 9 to 56 s each on 16 vCPUs (AMD EPYC).", "PBEsol single point of a clean slab, with the search for lower states, in the DFT code (80 atoms): 77 s on 16 vCPUs (AMD EPYC).", "PBEsol states of a free atom in the DFT code (1 atoms): 13 s on 8 vCPUs (AMD EPYC).", "PBEsol points that settle a minimum, and its search for lower states, in the DFT code (81 atoms): 23 s on one H100.", "PBEsol points that settle a saddle, and its search for lower states, in the DFT code (81 atoms): 37 s on one H100.", "RPBE relaxation of a bulk metal in the DFT code (1 atoms): 6 s on 8 vCPUs (AMD EPYC).", "RPBE relaxation of a clean slab, 2 runs (80 atoms): 12 to 65 s each on 16 vCPUs (AMD EPYC).", "RPBE single point of a clean slab, with the search for lower states, in the DFT code (80 atoms): 87 s on 16 vCPUs (AMD EPYC).", "RPBE states of a free atom in the DFT code (1 atoms): 14 s on 8 vCPUs (AMD EPYC).", "RPBE points that settle a minimum, and its search for lower states, in the DFT code (81 atoms): 24 s on one H100.", "RPBE points that settle a saddle, and its search for lower states, in the DFT code (81 atoms): 31 s on one H100."]}